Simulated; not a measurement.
{"conductor": "Nb (bcc)", "space_group": "Im-3m (229)", "shape": "a free-standing wire along [110]", "atoms_in_the_bare_cut's_repeat": "Nb24", "nominal_diameter_nm_at_r²SCAN's_lattice": 1.09, "series": ["The wires of Nb (bcc) along [110]", "Conductors' bare wires of about 1.25 nm in diameter"], "about": "The ballistic conductance counts the channels that are open along the current, with the atoms at rest. It's the most that this perfect periodic structure could pass, with ideal contacts, and isn't a resistivity: a real line conducts far less once it's longer than a mean free path, and roughness can scatter its surface's states most.", "method": "Plane-wave PAW DFT in VASP, in r²SCAN, PBEsol, RPBE and PBEsol+SOC, at 450 eV, with the datasets Nb_pv, about 11 Å of vacuum and no dipole correction. The structure is r²SCAN's, and in PBEsol and RPBE it's scaled evenly to that method's own bulk volume, without being relaxed again. PBEsol+SOC adds spin–orbit coupling to PBEsol's converged potential, without further self-consistency. The self-consistent run, which gives the work function, has a Gaussian smearing of 0.06 eV, and k-points that span 60 Å or more. In its fixed potential we took the bands and their slopes at 42 k-points in r²SCAN, on a mesh that is 3 times as fine near the Fermi level. Our own script then continued each level linearly across its cell of that mesh, found the chemical potential at 300 K, and averaged the number of open channels over the electrons' energies. The bulk's values are calculated likewise, along the same direction. The nominal diameter and cross-section are those of a cylinder that holds the conductor's atoms at the bulk's mean volume for an atom. The excess energy is at 0 K, over as much of the bulk crystal as its atoms make. 1 fΩ m² is 10⁻¹⁵ Ω m², and one quantum is 77.5 µS.", "structure_found_by": "Of the round cuts of about this diameter through the crystal, we took the one that breaks the fewest bonds for its girth, by a count of bonds and not by DFT. It keeps r²SCAN's bulk lattice along its axis, in the shortest repeat. PBEsol relaxed all its atoms, both as cut and from a shaken start with no symmetry. The shaken one ended no lower, to within 8 meV, so r²SCAN then relaxed the other. Longer repeats and other packings weren't searched, so it needn't be the lowest form, and a real wire might reconstruct or break up. r²SCAN's relaxation has 0.1 eV of smearing, and k-points that span 40 Å or more. With those it also tried a start with parallel moments and one with mixed signs, and larger moments where a start didn't settle. The cell is 0.049 eV lower with moments, so it was relaxed again with them, and the other methods start from those. Each method's final run also started from larger moments, whose state is taken, with no further relaxation, if it's over 3 meV lower. r²SCAN was also searched again with its final run's settings, from parallel and mixed moments, and the lowest settled state is taken if it's over 3 meV lower, in that method alone and with no further relaxation. Another magnetic order may be lower still.", "tests": "Our sums gave free electrons' exact conductance within 1% in one, two and three dimensions, but they can miscount at a node or a small gap, usually upwards, unless the mesh there is very fine. Several metals' bulk conductances are within about 1% of those that a second code, our DFT code, gave by another method, and CoSi's and CuAl2's within 3%. A finer mesh moved most tested bulks' by at most about 1%. In six wires, of Cu, Ru, Mo, NiAl, CoSi and NbAs, a cutoff of 600 eV, 5 Å more vacuum or denser k-points in the self-consistent run moved r²SCAN's conductance by at most 1.3%, its excess energy by 0.2% and its work function by 0.09 eV (2%). Two other settings matter more. ", "lab_check": "The conductance hasn't been checked against measurements. The work functions missed our check, on 24 clean faces of ten elements, in films of 1.5 nm or more, against Derry, Kern and Worth's recommended values (as arXiv:1902.07811 quotes them). On average r²SCAN's were 0.28 eV (5.9%) off, PBEsol's 0.20 eV (4.2%) and RPBE's 0.41 eV (8.7%), mostly too low, where our mark was 5%. Their changes between faces were 38 to 43% off, against a mark of 35%, though about 89% had the right sign.", "doubts": ["Some of these results are doubtful; see the notes after them."], "results": {"r²SCAN": {"ballistic_conductance_along": {"[110]": {"in_quanta_of_2e2_over_h": 7.66, "per_area_of_the_cross_section_per_fOhm_m2": 0.634, "the_bulk's_per_fOhm_m2": 1.85, "over_the_bulk's": 0.344, "quanta_with_the_chemical_potential_shifted_by_eV": {"-0.2": 8.99, "-0.1": 8.86, "+0.1": 6.25, "+0.2": 7.31}, "percent_in_the_up_spin": 50, "conductivity_over_the_bulk's_if_all_states_had_one_lifetime": 0.172}}, "density_of_states_at_the_chemical_potential_per_eV_and_atom_of_the_conductor": 0.811, "the_bulk's_density_of_states": 1.43, "work_function_eV": 3.58, "excess_energy_eV_per_atom": 1.028, "excess_energy_per_nominal_surface_J_m2": 2.45, "moments_in_the_atoms'_spheres_muB": {"least": -0.56, "most": 0.56, "sum": 0.0}}, "PBEsol": {"lengths_scaled_by": 0.9894, "ballistic_conductance_along": {"[110]": {"in_quanta_of_2e2_over_h": 11.0, "per_area_of_the_cross_section_per_fOhm_m2": 0.929, "the_bulk's_per_fOhm_m2": 1.91, "over_the_bulk's": 0.485, "quanta_with_the_chemical_potential_shifted_by_eV": {"-0.2": 10.1, "-0.1": 11.1, "+0.1": 10.8, "+0.2": 9.57}, "conductivity_over_the_bulk's_if_all_states_had_one_lifetime": 0.327}}, "density_of_states_at_the_chemical_potential_per_eV_and_atom_of_the_conductor": 0.907, "the_bulk's_density_of_states": 1.44, "work_function_eV": 3.68, "excess_energy_eV_per_atom": 1.063, "excess_energy_per_nominal_surface_J_m2": 2.59, "moments_in_the_atoms'_spheres_muB": "none"}, "RPBE": {"lengths_scaled_by": 1.0061, "ballistic_conductance_along": {"[110]": {"in_quanta_of_2e2_over_h": 11.2, "per_area_of_the_cross_section_per_fOhm_m2": 0.914, "the_bulk's_per_fOhm_m2": 1.83, "over_the_bulk's": 0.498, "quanta_with_the_chemical_potential_shifted_by_eV": {"-0.2": 9.99, "-0.1": 10.8, "+0.1": 10.4, "+0.2": 9.8}, "conductivity_over_the_bulk's_if_all_states_had_one_lifetime": 0.326}}, "density_of_states_at_the_chemical_potential_per_eV_and_atom_of_the_conductor": 1.03, "the_bulk's_density_of_states": 1.55, "work_function_eV": 3.44, "excess_energy_eV_per_atom": 0.907, "excess_energy_per_nominal_surface_J_m2": 2.14, "moments_in_the_atoms'_spheres_muB": "none"}, "PBEsol+SOC": {"lengths_scaled_by": 0.9894, "ballistic_conductance_along": {"[110]": {"in_quanta_of_2e2_over_h": 10.6, "per_area_of_the_cross_section_per_fOhm_m2": 0.893, "the_bulk's_per_fOhm_m2": 1.91, "over_the_bulk's": 0.467, "quanta_with_the_chemical_potential_shifted_by_eV": {"-0.2": 9.58, "-0.1": 10.6, "+0.1": 9.84, "+0.2": 9.16}, "conductivity_over_the_bulk's_if_all_states_had_one_lifetime": 0.295}}, "density_of_states_at_the_chemical_potential_per_eV_and_atom_of_the_conductor": 0.913, "the_bulk's_density_of_states": 1.45}}, "agreement_on_the_conductance_per_area": {"[110]": {"range_across_methods_as_percent_of_their_mean": 35, "it_is": "below the bulk's in every method"}}, "inside_the_wire": {"about": "In r²SCAN. The shares of the conductance along [110] weigh each state by its projections on the atoms' spheres, which favour d orbitals.", "a_bond_joins_atoms_of_the_ideal_cut_within_A": 3.45, "percent_of_the_bulk's_bonds_lost": 27, "mean_change_in_a_bond's_length_percent": -2.7, "widest_distance_across_between_nuclei_A": 9.7, "percent_of_atoms_that_lost_a_bond": 75, "percent_of_the_conductance_on_those": 81}, "structure_in_r²SCAN": {"repeat_A": [[4.695, 0.0, 0.0]], "currents'_directions": {"[110]": [1.0, 0.0, 0.0]}, "atoms_A": [["Nb", 0.0, 5.3, 8.022], ["Nb", 2.347, 5.3, 10.338], ["Nb", 2.348, 3.647, 8.034], ["Nb", 0.0, 3.647, 10.325], ["Nb", 2.348, 6.953, 8.035], ["Nb", 0.0, 6.953, 10.325], ["Nb", 0.0, 2.001, 8.021], ["Nb", 2.347, 2.001, 10.339], ["Nb", 2.348, 5.3, 5.755], ["Nb", 0.0, 3.69, 5.813], ["Nb", 0.0, 5.3, 12.605], ["Nb", 0.0, 8.599, 8.021], ["Nb", 2.348, 3.69, 12.547], ["Nb", 0.0, 6.91, 5.813], ["Nb", 2.347, 8.599, 10.339], ["Nb", 2.347, 6.91, 12.547], ["Nb", 2.347, 2.027, 5.943], ["Nb", 2.347, 0.546, 8.102], ["Nb", 0.0, 2.027, 12.417], ["Nb", 0.0, 0.546, 10.258], ["Nb", 2.348, 8.573, 5.943], ["Nb", 0.0, 8.573, 12.417], ["Nb", 2.348, 10.054, 8.102], ["Nb", 0.0, 10.054, 10.258]], "their_moments_muB": [0.0, 0.0, 0.02, 0.02, -0.02, -0.02, 0.09, 0.09, 0.0, 0.17, 0.0, -0.09, 0.17, -0.17, -0.09, -0.17, -0.53, -0.26, -0.53, -0.26, 0.53, 0.53, 0.26, 0.26]}, "notes_on_the_results": {"doubts": ["It has moments in r²SCAN, unlike the bulk in these runs. r²SCAN tends to overestimate a metal's moments, so they may be too large or spurious.", "The methods differ by over half on the largest moment, which is part of their spread."]}, "run_times": ["r²SCAN relaxation of a bulk crystal, in VASP, 2 runs (1 atoms): 17 to 34 s each on 16 vCPUs (AMD EPYC).", "r²SCAN bands of a bulk crystal, in VASP (1 atoms): 292 s on 16 vCPUs (Intel Xeon).", "PBEsol relaxation of a bulk crystal, in VASP, 2 runs (1 atoms): 4 to 11 s each on 16 vCPUs (AMD EPYC).", "PBEsol bands of a bulk crystal, in VASP (1 atoms): 96 s on 16 vCPUs (AMD EPYC).", "RPBE relaxation of a bulk crystal, in VASP, 2 runs (1 atoms): 6 to 15 s each on 16 vCPUs (AMD EPYC, Intel Xeon).", "RPBE bands of a bulk crystal, in VASP (1 atoms): 129 s on 16 vCPUs (AMD EPYC).", "PBEsol bands with spin–orbit coupling of a bulk crystal, in VASP (1 atoms): 426 s on 16 vCPUs (AMD EPYC).", "PBEsol relaxation of a wire, in VASP, 2 runs (24 atoms): 710 to 960 s each on 32 vCPUs (AMD EPYC, Intel Xeon).", "r²SCAN relaxation of a wire, in VASP, 2 runs (24 atoms): 781 to 2,452 s each on 32 vCPUs (AMD EPYC, Intel Xeon).", "r²SCAN single point of a wire, in VASP, 6 runs (24 atoms): 1,187 to 11,933 s each on 32 vCPUs (AMD EPYC, Intel Xeon).", "r²SCAN bands of a wire, in VASP (24 atoms): 6,938 s on 32 vCPUs (Intel Xeon).", "r²SCAN single point of a bulk crystal, in VASP (1 atoms): 54 s on 16 vCPUs (AMD EPYC).", "PBEsol bands of a wire, in VASP (24 atoms): 4,175 s on 32 vCPUs (AMD EPYC).", "PBEsol single point of a wire, in VASP (24 atoms): 490 s on 32 vCPUs (AMD EPYC).", "PBEsol single point of a bulk crystal, in VASP (1 atoms): 33 s on 16 vCPUs (AMD EPYC).", "RPBE bands of a wire, in VASP (24 atoms): 2,428 s on 32 vCPUs (AMD EPYC).", "RPBE single point of a wire, in VASP (24 atoms): 1,112 s on 32 vCPUs (Intel Xeon).", "RPBE single point of a bulk crystal, in VASP (1 atoms): 21 s on 16 vCPUs (AMD EPYC).", "PBEsol bands with spin–orbit coupling of a wire, in VASP (24 atoms): 7,850 s on 32 vCPUs (AMD EPYC)."]}